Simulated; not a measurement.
{"formula": "NpOF", "space_group": "Pmmn", "property": "relaxed structure and formation energy", "method": {"name": "r²SCAN", "program": "dft", "known_error": "On compounds of Pa to Cm in our tests, with or without rVV10, it missed over 50 measured formation enthalpies by 0.07 to 0.08 eV per atom and 147 volumes by 2.2% on average."}, "notes": ["A learned potential took the relaxation's first steps, and DFT finished it. No distortion of lower symmetry was looked for, except any that an order of spins or orbitals brings, so the crystal may be unstable against one.", "The values with spin–orbit coupling rest on a further run, with no atom moved and the spins started along c. All the others leave it out. With Pa to Cm we haven't tested the coupling's effect on the formation energy against measurement, and it can differ much between functionals and between programs.", "The hull is built from a list of measured and predicted phases of these elements, in the same method. Most of those were relaxed by a learned potential and then loosely by DFT, which in a few left the potential's cell as it was.", "In our tests the cohesive energies of Th to Cm missed by up to 1 eV per atom.", "The formation energy is relative to α-Np, O₂ molecules and F₂ molecules.", "A partly filled 5f shell has several states in r²SCAN, and a calculation can end in one that is up to 0.1 eV per atom above the lowest, with another gap and another ranking of the magnetic orders. An order of the 5f electrons can distort a crystal far more here than it really does: in our tests it strained a cubic one by 3.5%.", "The moments on neptunium are the spins alone, without the orbital moment, which opposes the spin and is usually as large or larger. The real moments on neptunium, and their order, may be quite different, or they may vanish.", "Neptunium has no stable isotope, so this crystal is radioactive.", "With spin–orbit coupling a gap in r²SCAN is usually too narrow, so it needn't be nearer the real one than the gap without.", "r²SCAN can choose the wrong magnetic order, or give one to a crystal that really has none."], "caution": "Some of these results are doubtful; see the notes after them.", "values": {"formation_energy_eV_per_atom": -3.835, "energy_above_hull_meV_per_atom": 0, "cohesive_energy_eV_per_atom": 6.53, "band_gap_eV": 1.48, "gap_is_direct": false, "least_direct_gap_eV": 1.5, "density_g_per_cm3": 9.76, "volume_Å3_per_atom": 15.43, "magnetic_order": "antiferromagnetic", "kind_of_order_is_decided_in_this_method": true, "net_moment_μB_per_formula_unit": 0.0, "formation_energy_with_spin_orbit_eV_per_atom": -3.757, "band_gap_with_spin_orbit_eV": 1.18, "dimensions_of_bonding": 3, "is_polar": false, "nearest_neighbours_Å": {"Np–O": 2.32, "Np–F": 2.53}, "neighbours": {"Np": "4 O (2 at 2.32 and 2 at 2.39 Å) and 4 F (2 at 2.53 and 2 at 2.65 Å) [NpO₄F₄ cube]", "O": "4 Np (2 at 2.32 and 2 at 2.39 Å)", "F": "4 Np (2 at 2.53 and 2 at 2.65 Å)"}, "shortest_distances_of_other_pairs_Å": {"Np–Np": 3.77}, "lowest_mixture_of_other_formulas": [{"formula": "Np2O3", "space_group": "Ia-3", "share_of_atoms": 0.556, "formation_energy_eV_per_atom": -3.405, "structure_is_by_analogy": true}, {"formula": "NpF3", "space_group": "P6_3cm", "share_of_atoms": 0.444, "formation_energy_eV_per_atom": -4.219, "structure_is_by_analogy": true}], "energy_above_that_mixture_meV_per_atom": -68}, "structure": {"origin_choice": 2, "cell": {"a": 3.981, "b": 4.017, "c": 5.788}, "sites": [["Np", "2a", 0.25, 0.25, 0.2148], ["O", "2b", 0.25, 0.75, 0.9902], ["F", "2b", 0.25, 0.75, 0.4818]], "relaxed_in": "r²SCAN", "before_relaxation": {"source": "a guess, made by putting other elements into another crystal's structure, and relaxing or resizing it with learned potentials", "space_group": "P4/nmm", "origin_choice": 2, "cell": {"a": 3.983, "c": 5.726}, "sites": [["Np", "2c", 0.25, 0.25, 0.2153], ["O", "2a", 0.75, 0.25, 0], ["F", "2b", 0.75, 0.25, 0.5]]}}, "notes_on_the_results": {"notes": ["The crystal's relaxation began in space group P4/nmm with 6 atoms in the primitive cell, and didn't keep that symmetry.", "Through its 4 O and 4 F, Np shares edges with 12 Np.", "Another structure of this formula, one built by analogy with a form of PuOF, in space group P4/nmm, lies 5 meV per atom above the crystal, which counts as a tie, and has nearly the same volume.", "Against the structure on which the magnetic orders were first compared, the lowest one's relaxation shifts atoms by up to 0.11 Å.", "The band gap is indirect, from Γ to a point near k = (0.02, 0.37, 0.03). The least direct gap lies at Γ. r²SCAN puts the filled 5f levels of neptunium too high and the empty ones too low, so the real gap may be much wider than r²SCAN's, as it was by 1.5 to 2 eV in our tests of three dioxides. Here k is in the reciprocal axes of the conventional cell."]}, "run_times": {"relaxation_and_ground_state": ["The learned potential PET-OMat, first guess at the structure, which DFT may not use (6 atoms): 8 s on 4 vCPUs (AMD EPYC).", "r²SCAN single point, 19 runs (spin-polarised): from 10 s (6 atoms, 96 k-points) to 3.1 min (12 atoms, 128 k-points, light settings) on 4 vCPUs (Intel Xeon), summing to 20 min.", "r²SCAN single point (12 atoms, 224 k-points, spin-polarised): 46 s on 16 vCPUs (Intel Xeon).", "r²SCAN relaxation (6 atoms, 192 k-points, spin-polarised, 7 steps): 70 s on 4 vCPUs (Intel Xeon).", "r²SCAN relaxation, 3 runs (12 atoms, spin-polarised): from 40 s (54 k-points, 8 steps) to 3.7 min (224 k-points, 6 steps) on 16 vCPUs (Intel Xeon), summing to 6.8 min.", "r²SCAN single point with band energies (6 atoms, 392 k-points, bands at 135 k-points, spin-polarised): 14 s on 16 vCPUs (AMD EPYC).", "r²SCAN single point with band energies, 2 runs (6 atoms, spin-polarised): 16 s (72 k-points, bands at 13 k-points) and 88 s (392 k-points, bands at 10 k-points) on 4 vCPUs.", "r²SCAN+SOC single point with band energies (6 atoms, 72 k-points, bands at 13 k-points): 53 s on 4 vCPUs (AMD EPYC).", "r²SCAN+SOC single point with band energies (6 atoms, 72 k-points, with a search for the band edges over many further k-points): 85 s on 16 vCPUs (AMD EPYC).", "Together these used 4.0 vCPU-hours."]}}